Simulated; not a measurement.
{"formula": "Cd4Al6O12S", "space_group": "I-43m", "property": "refractive index and optical absorption", "method": {"name": "r²SCAN by independent particles, moved to HSE06's gap, without excitons, local fields, phonons or spin–orbit coupling", "program": "dft", "known_error": "In our tests on 54 crystals with direct gaps over 1.2 eV, it missed the refractive index measured below the gap by 3% on average, while Abbe numbers were about a quarter too high, and absorption near the edge was often only half the measured."}, "notes": ["The remaining notes are on the crystal's structure and ground state.", "The gap in r²SCAN is typically 20 to 30% too narrow, by our tests."], "values": {"refractive_index_at_long_wavelengths": 1.72, "electronic_permittivity": 2.96, "refractive_index_at_589_nm": 1.75, "abbe_number": 33, "onset_of_direct_absorption_at_1_per_μm_eV": 4.45, "onset_above_band_gap_eV": 0.09, "onset_of_direct_absorption_at_10_per_μm_eV": 4.93, "direct_absorption_at_589_nm_per_μm": 0, "efficiency_of_an_ideal_solar_cell_0.5_μm_thick_by_direct_absorption_percent": 0.0}, "structure": {"cell": {"a": 8.843}, "sites": [["Cd", "8c", 0.1659, 0.1659, 0.1659], ["Al", "12d", 0.25, 0.5, 0], ["O", "24g", 0.1404, 0.1404, 0.4126], ["S", "2a", 0, 0, 0]], "relaxed_in": "r²SCAN", "starting_structure": "a calculated one from the Materials Project"}, "ground_state": {"method": "r²SCAN", "program": "dft", "energy_above_hull_meV_per_atom": 0, "magnetic_order": "none"}, "notes_on_the_results": {"notes": ["Every transition is moved up by 0.98 eV, which makes the least direct gap 4.41 eV, as in HSE06. The band gap in HSE06 is 4.36 eV, and without phonons nothing is absorbed between the two.", "The transition across r²SCAN's least direct gap, at Γ, is allowed: its Kane energy 2|p|²/m is 1.69 eV, as a mean over polarisations. That is summed over the 3 transitions within about 0.03 eV of the lowest. Another strong transition lies only 0.12 eV higher, and isn't counted.", "Up to 11 eV, the mean ε₂, smoothed, has peaks of 2.0 at 5.8 eV, 2.6 at 7.2 eV, 3.0 at 8.2 eV and 2.4 at 9.4 eV.", "The onsets share the error of HSE06's gap. In our tests on crystals other than halides to which it gave 4 to 6 eV, HSE06 missed 14 measured band gaps by 0.4 eV on average, nearly always too narrow, and 28 edges of absorption by as much, either way."]}, "run_times": {"this_property": ["HSE06 single point with band energies (23 atoms, 3×3×3 k-mesh, bands at 4 k-points): 39 s on 16 vCPUs (AMD EPYC).", "r²SCAN single point with independent-particle optics, 2 runs (23 atoms, 4×4×4 k-mesh): 12 s (1 k-point for the optics, 38 empty bands) and 2.0 min (73 empty bands) on 4 vCPUs (AMD EPYC).", "Together these used 19 vCPU-minutes."]}}